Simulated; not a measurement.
{"formula": "CrCoIr6", "space_group": "P-6m2", "property": "optical response and colour of a metal", "method": {"name": "r²SCAN", "program": "dft", "known_error": "In our tests on 21 metals, its reflectance near 633 nm missed the measured one by 4 percentage points in the median, but by 19 to 28 in copper, TiN and AuAl₂, and in an earlier test by 38 in VN."}, "notes": ["The spectrum is that of independent particles, without local fields or spin–orbit coupling. The free electrons' damping isn't calculated, but taken as 0.1 eV. The transitions between bands are smeared by 0.1 eV, and their lifetimes, which would smooth peaks and dips, are left out.", "A reflectance is a flat surface's at normal incidence, and the colour is that of its mirror reflection in daylight. They and ε are means over polarisations. The film is free-standing and has that mean ε, and the sunlight is AM1.5G. The sphere is far smaller than the wavelength, and a value for a range is a mean over photon energy.", "These are the figures of the magnetic order that is given, and can change much with that order. The plasma energy and colour can be far off if the moments are false.", "The lowest plasmon is taken as the first energy at which ε₁ rises through zero with an ε₂ under 2, or under 5 if that zero is sharp.", "The remaining notes are on the crystal's structure and ground state.", "r²SCAN puts the magnetic metals Cr, Fe and Co too low in energy beside many of their compounds, so one that has been made can seem unstable, most of all where that element is among its competing phases.", "r²SCAN can give a metal moments that are too large, or that the real one lacks, and can choose the wrong order."], "values": {"unscreened_plasma_energy_of_free_electrons_eV": 5.82, "least_unscreened_plasma_energy_over_polarisations_eV": 5.7, "polarisation_of_plasmon_and_onset": "none, as they are those of the mean ε", "lowest_plasmon_eV": null, "interband_onset_eV": null, "reflectance_percent": {"450 nm": 66, "550 nm": 66, "633 nm": 66, "650 nm": 65}, "permittivity_at_633_nm": {"ε1": 0.01, "ε2": 43}, "interband_ε2": {"0.5 eV": 91, "0.75 eV": 55, "1 eV": 44, "1.25 eV": 46, "1.5 eV": 43, "2 eV": 42, "3 eV": 28, "5 eV": 9.3}, "colour_CIELAB": {"L*": 85, "a*": 0, "b*": 0, "C*": 0}, "sunlight_absorbed_by_an_opaque_piece_percent": 32, "daylight_through_a_10_nm_film_percent": 9, "width_of_hyperbolic_range_eV": 0.0, "absorption_of_a_small_sphere_in_water_um2_per_um3": {"400 to 700 nm": 7.3, "700 to 1350 nm": 3.1}, "mean_interband_ε2_from_800_to_2500_nm": 51}, "structure": {"cell": {"a": 5.412, "c": 4.307}, "sites": [["Cr", "1a", 0, 0, 0], ["Co", "1d", "1/3", "2/3", 0.5], ["Ir", "3j", 0.4975, 0.5025, 0], ["Ir", "3k", 0.8344, 0.1656, 0.5]], "relaxed_in": "r²SCAN", "starting_structure": "a calculated one from the Open Quantum Materials Database"}, "ground_state": {"method": "r²SCAN", "program": "dft", "energy_above_hull_meV_per_atom": 57, "magnetic_order": "ferrimagnetic"}, "notes_on_the_results": {"notes": ["The free electrons' plasma energy is 5.82 eV (5.7 across c and 6.1 along c). The mean ε₁ first rises through zero at 1.23 eV, but with an ε₂ of 47 that is too damped to count as a plasmon. The mean ε has no plasmon up to 24 eV.", "The mean ε₂ of the transitions between bands is already over 1 at 0.3 eV, the lowest energy that is looked at, so no onset is given.", "At 633 nm, by axis, ε is 5.1 + 44i across c and −10 + 42i along c. Depending on the polarisation, it reflects 64% across c and 69% along c, a contrast of 5 points.", "The absorption of a small sphere of it in water has no strong, clear peak between 0.5 and 5 eV, but rises to 47 μm² per μm³ by 5 eV. The sphere's plasmon needs ε₁ near −3.5 and a small ε₂.", "From 1.17 eV to 2.22 eV, ε₁ is negative for one polarisation and positive for another. But to count as hyperbolic it has to be larger in size than ε₂ in both, and no such range is 0.05 eV wide. Within that stretch it comes nearest at 1.80 eV, where ε is 8.1 + 41i across c and −9.5 + 45i along c."]}, "run_times": {"this_property": ["r²SCAN single point with independent-particle optics (8 atoms, 972 k-points, 144 bands, k·p interpolation between the k-points, spin-polarised): 6.2 min on 4 vCPUs (Intel Xeon)."]}}